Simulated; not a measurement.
{"formula": "Ca2CoNb2O8", "space_group": "C2/c", "property": "electric field gradients and quadrupole couplings", "method": {"name": "r²SCAN+U (U = 2.3 eV on Co)", "program": "dft", "known_error": "In our tests on 74 crystals, none a known magnet or with a U, 83 quadrupole couplings lay typically 10% from the measured ones, but small ones can be far off, and in four salts with nearly degenerate d orbitals Fe's Mössbauer splittings were mostly 1.6 to 3 times too large."}, "notes": ["The gradients are for atoms at rest. Vzz is the tensor's principal value of largest size. A coupling is the size of eQVzz/h, for the isotope's tabulated quadrupole moment Q (Stone, IAEA, INDC(NDS)-0833, 2021). A site's number counts its element's sites in the structure's order.", "The gradients are those of the magnetic state, whose order, uneven filling of the orbitals or slight distortion can give a site a gradient or an asymmetry that the structure's symmetry forbids. Where it makes a site's atoms differ, the largest is given. An NQR line leaves out the hyperfine field of that order, which would split it.", "The remaining notes are on the crystal's structure and ground state.", "In our tests on oxides, the gap in r²SCAN with a U missed measured ones by 0.5 eV on average, and was about as often too wide as too narrow.", "r²SCAN+U can choose the wrong magnetic order, or give one to a crystal that really has none."], "caution": "Some of these results are doubtful; see the notes after them.", "structure": {"cell": {"a": 18.774, "b": 6.208, "c": 5.448, "beta": 91.2}, "sites": [["Ca", "8f", 0.2082, 0.1914, 0.244], ["Co", "4e", 0, 0.1366, 0.25], ["Nb", "8f", 0.1101, 0.3436, 0.7612], ["O", "8f", 0.0557, 0.1449, 0.5868], ["O", "8f", 0.0694, 0.372, 0.0966], ["O", "8f", 0.1826, 0.4437, 0.518], ["O", "8f", 0.1827, 0.1442, 0.8466]], "relaxed_in": "r²SCAN+U (U = 2.3 eV on Co)", "starting_structure": "a calculated one from the Materials Project"}, "values": {"sites": {"Ca": {"Vzz_1e21_V_per_m2": 4.2, "asymmetry": 0.71, "isotope": "43Ca", "quadrupole_coupling_size_MHz": 4.14, "highest_NQR_line_MHz": 0.84}, "Co": {"Vzz_1e21_V_per_m2": 8.48, "asymmetry": 0.21, "isotope": "59Co", "quadrupole_coupling_size_MHz": 86.1, "highest_NQR_line_MHz": 18.4}, "Nb": {"Vzz_1e21_V_per_m2": 3.54, "asymmetry": 0.35, "Vzz_axis": "at 24° to its shortest bond (to O)", "isotope": "93Nb", "quadrupole_coupling_size_MHz": 27.4, "highest_NQR_line_MHz": 4.51}, "O1": {"Vzz_1e21_V_per_m2": -2.32, "asymmetry": 0.51, "isotope": "17O", "quadrupole_coupling_size_MHz": 1.43, "highest_NQR_line_MHz": 0.411}, "O2": {"Vzz_1e21_V_per_m2": 2.39, "asymmetry": 0.63, "isotope": "17O", "quadrupole_coupling_size_MHz": 1.48, "highest_NQR_line_MHz": 0.416}, "O3": {"Vzz_1e21_V_per_m2": -3.05, "asymmetry": 0.57, "isotope": "17O", "quadrupole_coupling_size_MHz": 1.89, "highest_NQR_line_MHz": 0.536}, "O4": {"Vzz_1e21_V_per_m2": 1.53, "asymmetry": 0.94, "isotope": "17O", "quadrupole_coupling_size_MHz": 0.944, "highest_NQR_line_MHz": 0.252}}}, "ground_state": {"method": "r²SCAN+U", "program": "dft", "energy_above_hull_meV_per_atom": 99, "magnetic_order": "ferromagnetic", "kind_of_order_is_decided_in_this_method": false}, "notes_on_the_results": {"notes": ["By Löwdin's projections, Nb's d orbitals hold 3.05 electrons, and dxy + dx²−y² − (dxz + dyz)/2 − dz² is −0.05, with z along the axis of Vzz. These counts move charge from anions to cations, so they compare only between sites with like neighbours, and to about 0.03 electron. A positive imbalance makes Vzz more positive, but uneven p orbitals, which aren't counted, often outweigh it.", "Where the asymmetry is near 1, Vzz's sign and axis say little.", "The remaining notes are on the crystal's structure and ground state.", "The magnetic order is undecided, since the lowest states are too close to rank with confidence.", "The electrons with a U may settle in several states, and this is the lowest that a search found in this cell."]}, "run_times": {"this_property": ["r²SCAN+U single point with electric field gradients (26 atoms, 120 k-points, spin-polarised): 51 s on 16 vCPUs (Intel Xeon).", "r²SCAN+U single point (26 atoms, 120 k-points, spin-polarised): 37 s on 16 vCPUs (AMD EPYC).", "Together these used 23 vCPU-minutes."]}}